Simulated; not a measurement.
{"step": "SiH2I2* → SiHI2* + H*", "covered_by": "F*, 16 in the cell, or 10.1 a nm²", "face": "MnP-type RhSi(011)", "about": "Part of a network of reactions for the thermal atomic layer deposition of RhSi on itself. The slab was cut from the crystal at rev-vdW-DF2's lattice (a = 5.570, b = 3.107, c = 6.393 Å), and is 7.0 Å thick, with its lowest 50% of atoms held and Si outermost. In rev-vdW-DF2 it had the lowest surface energy of 38 endings of 9 low-index faces that aren't polar, each in its smallest cell, at chemical potentials midway between those of the film's equilibria with its two neighbouring solids. In rev-vdW-DF2's tests of this slab with Cl, CO and an adatom, a finer k-mesh than the energies' moved an energy of adsorption by up to 0.02 eV (1.2%), and more held layers by 0.05 eV (3.8%), where the percentages are of those energies' mean size. The film is taken to be this form of the crystal, though it may grow in another, or be amorphous.", "method": "Plane-wave PAW DFT in our DFT code. rev-vdW-DF2 made the structures and vibrations, from starts that learned potentials proposed, and r²SCAN+rVV10, optB88-vdW and RPBE are single points on those structures. optB88-vdW is close kin to rev-vdW-DF2, so their agreement shows little. RPBE has no dispersion, so it binds large fragments too weakly, to the slab and to each other. A star marks what is adsorbed. Energies are electronic, with no zero-point energy unless they say so. PET-MAD ran with D3 dispersion. The slab is Rh48Si48, with its lowest 48 atoms held, in a cell of 1.58 nm² by 25 Å, with a dipole correction. Its k-mesh is 2×2 shifted for structures and 2×2 shifted for energies, which are extrapolated from a Gaussian smearing of 0.2 eV. Each energy had a search for lower electronic states. rev-vdW-DF2's also tested for a magnet, and the other methods have spin only where it found one. In a bond or a structure the slab's atoms are marked (s) and the layer's (l), and z is from the slab's highest atom under the layer alone. Atoms count as bonded within 1.22 times the sum of their covalent radii plus 0.1 Å, and hollows of different stacking aren't told apart. Wavenumbers are with the slab held still, so by the reduced mass the stretch of a bond to one of its atoms is too low, by up to about half where that atom is much the lighter. The layer is held still too, so the stretch of a heavy atom's bond to one of its light atoms can be several times too low. The layer's copies are spectators, and whatever the equation names is added to them. Every structure has that same count, which stay whole on the slab but are arranged anew, and its energy is taken against the layer alone, as its own search arranged it, which needn't be the lowest way. What is added can squeeze the spectators into the rest of a small cell, which can cost more than on a wide face at this coverage. Only a metal atom that is added, bare or in a complex, may bond to spectators, and not if one of its ligands is their like. Any other bond to one counts as another species, and so as another step. Whether such a layer would form, or last at a process's temperature, isn't tested here. Each reactant and product is at its lowest found, in a cell of its own with the whole layer. But SiH2I2* was sought by landing the free molecule, so a lower form may lie behind a barrier. A path may pass through such a form, and the values still count from the given one.", "the_layer_alone_in_rev-vdW-DF2": {"copies_by_their_bonds": {"F to 1 Si": 13, "F to 1 Rh and 1 Si": 3}, "it_rebuilds_the_face": "It moves atoms of the slab by up to about 1.8 Å."}, "search": "The learned potential PET-MAD began 36 scans and 80 guesses with the bonds half made, tried tops in 112 further arrangements of the spectators, and refined the lowest. DFT tried 1 of its lowest paths, and a lower one may exist. Moves between sites, of the spectators too, are taken to be faster than the step.", "known_errors": ["Against 15 barriers of small molecules on Ru, Rh, Ir and NiAl, derived from measurements (three are those of functionals that match molecular beams, one of them RPBE), the mean absolute error was 0.41 eV (46% of the mean size) in rev-vdW-DF2, 0.50 (55%) in r²SCAN+rVV10, 0.35 (39%) in optB88-vdW and 0.16 (18%) in RPBE. On average rev-vdW-DF2 put the 7 from the gas 0.56 eV (77%) too low, the 5 splittings on the surface 0.29 eV (31%) too low and the 3 recombinations 0.28 eV (22%) too high. In rev-vdW-DF2, 29 differences between them of over 0.2 eV (0.87 on average) were 58% off, and 86% had the right sign. So rev-vdW-DF2 missed our pass mark (0.2 eV and 25%, with differences under 50% off and 85% right in sign). RPBE met it. Trends between faces are barely tested. No measured case had a halogen, a precursor or a large ligand, or was on Mo or a silicide.", "That check is of clean faces. Among spectators only two values were checked, water's binding among O on Ru and CO's barrier to burning among O on Rh (with 0.44 of a layer, against the measured 0.5), and the mean absolute error was 0.18 eV (20% of the mean size) in rev-vdW-DF2, 0.33 (37%) in r²SCAN+rVV10, 0.18 (21%) in optB88-vdW and 0.27 (30%) in RPBE. These are too few for a pass.", "A lower arrangement may exist. A fragment that is no step's reactant has seldom had such a start.", "Of 161 random states and tops on covered faces, a search twice as long from another seed found one lower by over 0.1 eV for 29 (18%), by 1.12 eV at most, and only a higher one for 25. It found one for 1 of the 2 that had none.", "In 14 random cases with no spin in the narrower cells, VASP's r²SCAN+rVV10 gave the saddles' heights over their two ends within 0.008 eV of this program's on average (1.0% of their mean size), and 0.04 eV at worst."], "outcome": "The top is a saddle that was converged on DFT's forces, with a negative curvature along its mode. DFT relaxations from its two sides gave the structures before and after it. Those could stop at 0.05 eV/Å, so either may be a shelf and no true minimum.", "top_above_the_free_molecule_eV": {"covered": {"r²SCAN+rVV10": 0.07, "optB88-vdW": -0.05, "RPBE": 1.76, "signs": "differ"}, "clean": {"rev-vdW-DF2": -0.73, "r²SCAN+rVV10": -0.78, "optB88-vdW": -0.76, "RPBE": 0.23}}, "top_above_the_products_eV": {"covered": {"r²SCAN+rVV10": 2.96, "optB88-vdW": 2.3, "RPBE": 2.46}}, "rise_of_the_top_from_the_clean_face_eV": {"r²SCAN+rVV10": 0.85, "optB88-vdW": 0.71, "RPBE": 1.53, "signs": "agree"}, "rates": {"about": "By transition-state theory, at kT/h over the highest in free energy of the top and the two sides, with no tunnelling, diffusion or count of equivalent paths. Where two fragments meet, a constant is per site, and is to be multiplied by both coverages. The adsorbate's atoms vibrate harmonically on a rigid slab, with imaginary modes and those under 50 cm⁻¹ raised to that, which understates the entropy of what is loosely bound. They leave out the layer's own vibrations and the entropy of its arrangements. The reactants apart have no energy here, so no rise to them is counted.", "°C": [200, 300, 400], "backward": {"rev-vdW-DF2_zero_point_change_to_the_top_eV": 0.01, "rev-vdW-DF2_prefactor_over_the_top_at_300_°C_per_s": "7.2e+12", "log10_rate_constant_per_s": {"rev-vdW-DF2": [-16.1, -11.0, -7.5], "r²SCAN+rVV10": [-18.7, -13.2, -9.3], "optB88-vdW": [-11.7, -7.4, -4.4], "RPBE": [-13.5, -8.8, -5.6], "range": [7.0, 5.8, 4.9], "range_without_RPBE": [7.0, 5.8, 4.9]}}}, "in_rev-vdW-DF2": {"apart": {"H*": "H to 2 Rh", "SiHI2*": "Si to 2 Rh; H to 1 Rh; I to 2 Rh"}, "along_the_path": {"before": {"eV_against_the_top_on_the_structures_mesh": -0.03, "parting_Si2–H3_Å": 1.55, "bonded": "H to 1 Rh; I to 2 Rh"}, "top": {"eV_against_the_top_on_the_structures_mesh": 0.0, "parting_Si2–H3_Å": 1.61, "bonded": "Si to 1 Rh and 1 Si; H to 1 Rh; I to 2 Rh"}, "after": {"eV_against_the_top_on_the_structures_mesh": -0.47, "parting_Si2–H3_Å": 2.57, "bonded": "Si to 1 Rh and 1 Si; H to 2 Rh and 1 Si; H to 1 Si; I to 2 Rh"}}, "at_the_top": {"bonds_to_the_slab_Å": {"Si2–Si(s)": [2.82], "Si2–Rh(s)": [2.92], "H3–Rh(s)": [1.78], "I5–Rh(s)": [2.91, 2.94]}, "own_bonds_Å": {"I1–Si2": 2.42, "Si2–H3": 1.61, "Si2–H4": 1.53, "Si2–I5": 2.57}, "bader_charge_e": 0.42, "bader_charges_e": {"I1": -0.32, "Si2": 1.92, "H3": -0.46, "H4": -0.61, "I5": -0.11}, "work_function_eV": {"the_layer_alone": 6.81, "with_it": 5.84}, "wavenumbers_cm-1": "32i 22 36 62 70 83 169 244 366 394 607 686 1148 1391 1870", "to_the_nearest_spectators_Å": ["Si2–F(l) 3.09", "I5–F(l) 3.18", "I5–F(l) 3.26"], "structure_Å": "I1 0.00 0.00 2.89; Si2 -0.93 -0.64 0.75; H3 0.04 -0.10 -0.42; H4 -2.42 -0.32 0.69; I5 -1.11 -3.20 0.61; Rh(s) -0.69 0.37 -1.97; Si(s) -2.83 -0.55 -1.33; Rh(s) -0.11 -4.04 -1.99; Rh(s) -2.69 -2.86 -1.85; F(l) -0.33 2.36 0.31; F(l) -0.31 -6.27 0.58; F(l) 2.15 -3.37 0.66"}}, "notes": ["In rev-vdW-DF2 the reactant's state has a rearranged layer and slab, which by themselves lie 0.73 eV below those against which the top is taken. The path wasn't joined to it, so no energy or rate is taken from that state.", "On the clean face, the saddle's mode hardly changes the reacting Si–H distance, so it's mainly another motion, such as a turn, a slide or an approach to the slab.", "Where a top lies below the reactants or the products, the barrier is only the rise to the higher of those."], "notes_on_the_results": {"doubts": ["H*, with the layer, moves an atom of the slab by about 1.73 Å, so it doesn't simply lie on the face as that was cut.", "SiHI2*, with the layer, moves an atom of the slab by about 1.82 Å, so it doesn't simply lie on the face as that was cut.", "The top, with the layer, moves an atom of the slab by about 1.82 Å, so it doesn't simply lie on the face as that was cut."]}, "run_times": ["a search for a fragment's layers with the learned potential PET-MAD (128 atoms): 7,575 s on 16 vCPUs (AMD EPYC).", "anneals by molecular dynamics, and relaxations with a learned potential, and not DFT (112 atoms): 118 s on one shared H100.", "relaxations with a learned potential, and not DFT (112 atoms): 3 s on one shared H100.", "rev-vdW-DF2 relaxation of a slab in our DFT code, 5 runs (112 atoms): 119 to 319 s each on 16 vCPUs (AMD EPYC, Intel Xeon).", "rev-vdW-DF2 single point on a slab in our DFT code, with a search for lower electronic states, 4 runs (112 to 117 atoms): 35 to 726 s each on 16 vCPUs (AMD EPYC, Intel Xeon).", "a search for a fragment's poses with the learned potential PET-MAD (101 atoms): 701 s on 16 vCPUs (AMD EPYC).", "a search for a step's saddles with the learned potential PET-MAD, 2 runs (101 to 117 atoms): 1,677 to 5,395 s each on 16 vCPUs (AMD EPYC, Intel Xeon).", "a search for a fragment's poses among spectators with the learned potential PET-MAD (117 atoms): 1,120 s on 16 vCPUs (AMD EPYC).", "rev-vdW-DF2 search for a saddle and its ends in our DFT code, with the learned potential PET-MAD choosing the steps (117 atoms): 812 s on 16 vCPUs (Intel Xeon).", "r²SCAN+rVV10 single point on a slab in our DFT code, with a search for lower electronic states, 2 runs (112 to 117 atoms): 165 to 232 s each on 16 vCPUs (AMD EPYC, Intel Xeon).", "optB88-vdW single point on a slab in our DFT code, with a search for lower electronic states, 2 runs (112 to 117 atoms): 41 to 143 s each on 16 vCPUs (AMD EPYC, Intel Xeon).", "RPBE single point on a slab in our DFT code, with a search for lower electronic states, 2 runs (112 to 117 atoms): 32 to 52 s each on 16 vCPUs (AMD EPYC, Intel Xeon).", "rev-vdW-DF2 force constants of an adsorbate by finite differences in our DFT code (117 atoms): 1,361 s on 16 vCPUs (Intel Xeon)."]}